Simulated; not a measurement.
{"formula": "Eu2W3O12", "space_group": "C2/c", "property": "Bader charges", "method": {"name": "r²SCAN, with Bader's analysis of the density", "program": "our DFT code", "known_error": "In our tests on over 100 crystals, our DFT code's and VASP's mean charges of an element differed by 0.01 e in the median, and by about 0.3 e at most, in perchlorates, where our DFT code's match a calculation with all the electrons."}, "notes": ["Sites are numbered by element in the order of the structure's list, and are given only where an element's atoms differ by 0.05 e or more.", "A Bader charge is not an oxidation state: in a salt it's usually smaller, and in an alloy it also counts how the atoms share the space.", "Our own script averages the atoms' charges, and gives any maximum of the density on a bond between two like atoms of a non-metal or metalloid to those atoms.", "The values leave out spin–orbit coupling.", "The remaining notes are on the crystal's structure and ground state.", "r²SCAN puts Eu's filled 4f levels too high, which narrows the gap of a compound of divalent Eu or closes it, and its volume can be 5% too small. It also binds trivalent Eu too weakly, by about 0.6 eV for each Eu atom beyond its usual error, in our test against measurement.", "Beside the open 4f shell of trivalent Ce, Eu or Yb, the gap in r²SCAN usually opens at the 4f levels, and was 4 to 8 times too narrow in our tests on five oxides.", "r²SCAN can choose the wrong magnetic order, or give one to a crystal that really has none."], "caution": "The crystal's structure or ground state is in some doubt; see the notes after the results.", "values": {"mean_charges_e": {"Eu": 2.24, "W": 3.03, "O": -1.13}, "charges_of_unlike_sites_e": {"O1": -1.04, "O2": -1.19, "O3": -1.18, "O4": -1.19, "O5": -1.07, "O6": -1.1}, "mean_basin_volumes_Å3": {"Eu": 14.7, "W": 10.0, "O": 14.6}}, "structure": {"cell": {"a": 7.68, "b": 11.411, "c": 11.499, "beta": 109.36}, "sites": [["Eu", "8f", 0.1642, 0.1234, 0.0926], ["W", "4e", 0, 0.8679, 0.25], ["W", "8f", 0.1458, 0.3926, 0.5542], ["O", "8f", 0.0552, 0.2833, 0.444], ["O", "8f", 0.0568, 0.4642, 0.9204], ["O", "8f", 0.1256, 0.2106, 0.8896], ["O", "8f", 0.1375, 0.0453, 0.456], ["O", "8f", 0.1675, 0.0424, 0.7209], ["O", "8f", 0.2262, 0.3183, 0.6986]], "relaxed_in": "r²SCAN", "starting_structure": "a measured one from the Crystallography Open Database"}, "ground_state": {"method": "r²SCAN", "program": "our DFT code", "energy_above_hull_meV_per_atom": 0, "magnetic_order": "ferromagnetic", "kind_of_order_is_decided_in_this_method": false}, "notes_on_the_results": {"notes": ["The remaining notes are on the crystal's structure and ground state.", "Its Eu has a moment of about 6 μB, which marks it as trivalent, or nearly so. The real trivalent ion has no moment in its ground state, since its orbital moment, which is left out here, cancels its spin. r²SCAN also puts its one empty majority-spin 4f level at or just above the Fermi level, which closes any real gap or makes it far too narrow.", "The magnetic order is undecided, since the lowest states are too close to rank with confidence."]}, "run_times": {"this_property": ["Our DFT code, r²SCAN single point with Bader charges (34 atoms, 96 k-points, spin-polarised): 2.9 min on 16 vCPUs (AMD EPYC)."]}}